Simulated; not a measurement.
{"material": "Cu(111) on GeO₂(110) (rutile structure)", "family": "metal films on oxides and halides", "design": {"metal": "Cu(111)", "substrate": "r-GeO2(110)"}, "interface": "Cu(111) on GeO₂(110) (rutile structure)", "metal_structure": "fcc", "model": "A clean film on a clean face, at 0 K. It is strained to a common cell with at least six of its atoms to a layer, and never to a smaller one or a multiple of that, even where the two lattices match, so it usually meets the face at many different sites. The work of adhesion is the work to part them, or twice the metal's surface energy if that is less. The contact angle follows from it by the Young–Dupré equation.", "method": "r²SCAN+rVV10 with PAW at 450 eV, in the DFT code. The learned potential PET-MAD searched for the face's reconstruction and the film's placing, and DFT relaxed the lowest that it found, with the ceramic's lower half held and the film's outer layers rigid. There is no dipole correction. The ceramic's surface energy is the mean for slabs of six and of seven layers, which give 1.44 and 1.45 J/m², by r²SCAN+rVV10, with its own PAW datasets and a smooth cutoff centred on 540 eV. Those two had every atom free, 0.05 eV of smearing and a dipole correction. Each material's crystal, the ceramic's surface energy, the metal's and an insulator's band edges were calculated once beforehand, and aren't among this design's timed runs. The crystals and edges are from the DFT code, and a surface energy whose method isn't given above is from the DFT code.", "check_against_measurements": {"summary": "The work of adhesion was compared with published wetting, mostly read at second hand (Harding 1970, Ogino 1973, Li 1992, Gladkikh 2015, and others). Nearly all is of liquid drops, whose works were divided by 0.78, the median ratio of the liquids' measured tensions to the calculated surface energies. On 46 pairs, changes were 0.73 J/m² off, against 0.84 for predicting none, but changes of substrate alone were no better than predicting none, and Fe, Co and Ni on silica came out about 1 J/m² too low. So the least change is supported only for a change of metal. A single contact angle, fitted to all pairs, does better, at 0.60. Pairs that reacted in the laboratory were left out, though some are allowed here, such as Ti on MgO. The angle was not scored, and the height and the barrier are unchecked. Three pairs that were found later, on Y₂O₃ and BaTiO₃, were missed by 0.4 to 0.6 J/m², and leave those figures nearly as they are. Only 16 of the listed crystals were compared, so the rest are unchecked, as are films of Sb, Bi and compounds.", "properties": {"work of adhesion": {"bar": "missed, with an error in a change of 0.73 J/m² where at most 0.45 was allowed, and 73% of signs right where 80% were needed", "least_change_taken_as_resolved": "0.8 J/m²"}}, "failed": {"a work of adhesion's change between two substrates": "an error in a change of 0.68 J/m², against a bar of 0.45 and 0.60 for predicting no change"}}, "warnings": ["A barrier below about 1 eV may be no barrier at all, since r²SCAN's Fermi level stops near its own conduction edge, which lies up to 0.8 eV below HSE06's."], "caution": "Some of these results are doubtful; see the notes after them.", "work_of_adhesion_J_per_m2": 1.3, "work_to_part_J_per_m2": 1.3, "work_to_part_before_sides_relax_J_per_m2": 2.2, "work_to_part_by_PET_MAD_J_per_m2": 0.87, "given_back_as_sides_relax_J_per_m2": {"film": 0.03, "ceramic": 0.88}, "contact_angle_degrees": 107, "metal_surface_energy_J_per_m2": 1.85, "ceramic_surface_energy_mean_of_both_faces_J_per_m2": 1.44, "first_layer_above_highest_ceramic_atom_angstrom": 1.94, "first_layer_to_nearest_ceramic_atom": {"Cu–O": {"least_angstrom": 1.97, "mean_angstrom": 2.73, "film_atoms": 13, "film_atoms_near_the_least": 4, "near_means_within_angstrom": 0.35}, "Cu–Ge": {"least_angstrom": 2.35, "mean_angstrom": 3.36, "film_atoms": 13, "film_atoms_near_the_least": 1, "near_means_within_angstrom": 0.35}}, "in_the_top_angstrom_of_a_cell_of_the_bare_face": "1 O", "area_angstrom2": 71.4, "film_principal_strains": [0.034, -0.0331], "angle_as_laid_between_film_shortest_in_plane_bond_and_face_shortest_repeat_degrees": 11.1, "k_mesh": [4, 3, 1], "electron_barrier_with_HSE06_edges_eV": 0.48, "ceramic_HSE06_gap_on_its_mesh_eV": 3.82, "barrier_range_over_the_middle_atoms_eV": 2.86, "barrier_definition": "The bulk's HSE06 conduction edge, lined up on the electrostatic potential at the slab's middle atoms, less the slab's r²SCAN+rVV10 Fermi level. The range is the span of those atoms' line-ups. That span is between single sites of a thin, relaxed slab, and isn't the mean's error. In 173 test designs the innermost atoms alone moved the mean by at most about 0.25 eV.", "bulk_HSE06_and_r2SCAN_edges_seconds_on_16_CPUs": 10, "structure_relaxed_by_PET_MAD": {"cell_angstrom": [[-6.219, 2.869, 0.0], [-6.219, -8.606, 0.0], [0.0, 0.0, 27.87]], "elements": ["O", "O", "O", "O", "Ge", "Ge", "Ge", "Ge", "O", "O", "O", "O", "O", "O", "O", "O", "Ge", "Ge", "Ge", "Ge", "O", "O", "O", "O", "O", "O", "O", "O", "Ge", "Ge", "Ge", "Ge", "O", "O", "O", "O", "O", "O", "O", "O", "Ge", "Ge", "Ge", "Ge", "O", "O", "O", "O", "O", "O", "O", "O", "Ge", "Ge", "Ge", "Ge", "O", "O", "O", "O", "O", "O", "O", "O", "Ge", "Ge", "Ge", "Ge", "O", "O", "O", "O", "Cu", "Cu", "Cu", "Cu", "Cu", "Cu", "Cu", "Cu", "Cu", "Cu", "Cu", "Cu", "Cu", "Cu", "Cu", "Cu", "Cu", "Cu", "Cu", "Cu", "Cu", "Cu", "Cu", "Cu", "Cu", "Cu", "Cu", "Cu", "Cu", "Cu", "Cu", "Cu", "Cu", "Cu", "Cu", "Cu", "Cu", "Cu", "Cu", "Cu", "Cu", "Cu", "Cu", "Cu", "Cu", "Cu", "Cu", "Cu", "Cu", "Cu", "Cu", "Cu"], "positions_angstrom": [[-9.328, -5.738, 5.5], [-9.328, -2.87, 5.5], [-3.109, -0.001, 5.5], [-3.109, -2.87, 5.5], [-9.328, -4.304, 6.576], [-9.328, -1.435, 6.576], [-3.109, 1.434, 6.576], [-3.109, -1.435, 6.576], [-11.286, -4.303, 6.584], [-5.066, -4.303, 6.584], [-5.066, 1.434, 6.584], [-5.066, -1.435, 6.584], [-7.372, -4.303, 6.583], [-7.372, -1.435, 6.583], [-7.372, -7.172, 6.583], [-1.152, -1.435, 6.583], [-6.219, -5.738, 6.834], [-6.219, -2.869, 6.834], [-6.219, 2.868, 6.834], [-6.219, -0.0, 6.834], [-9.329, -5.738, 7.942], [-9.329, -2.869, 7.942], [-3.11, -0.0, 7.942], [-3.11, -2.869, 7.942], [-6.219, -5.737, 8.642], [-6.219, -2.869, 8.642], [-6.219, 2.868, 8.642], [-6.219, -0.0, 8.642], [-6.219, -4.303, 9.844], [-6.219, -1.434, 9.844], [-6.219, -7.172, 9.844], [-6.219, 1.434, 9.844], [-8.12, -4.303, 9.844], [-8.12, -1.434, 9.844], [-8.12, -7.172, 9.844], [-1.901, -1.434, 9.844], [-10.537, -4.303, 9.844], [-4.318, -4.303, 9.844], [-4.318, 1.434, 9.844], [-4.318, -1.434, 9.844], [-9.329, -5.737, 9.844], [-9.329, -2.869, 9.844], [-3.11, -0.0, 9.844], [-3.11, -2.869, 9.844], [-6.223, -5.708, 11.054], [-6.219, -2.868, 11.065], [-6.218, 2.869, 11.006], [-6.214, -0.029, 11.055], [-9.317, -5.73, 11.827], [-9.326, -2.862, 11.793], [-3.124, -0.005, 11.827], [-3.111, -2.874, 11.793], [-9.387, -4.298, 13.051], [-9.328, -1.433, 13.037], [-3.109, 1.435, 13.078], [-3.05, -1.438, 13.052], [-11.281, -4.245, 13.165], [-5.062, -4.306, 13.131], [-5.008, 1.376, 13.217], [-5.038, -1.442, 13.159], [-7.398, -4.293, 13.159], [-7.373, -1.428, 13.133], [-7.428, -7.111, 13.212], [-1.156, -1.487, 13.162], [-6.252, -5.773, 12.841], [-6.218, -2.868, 12.875], [-6.223, 2.871, 13.86], [-6.184, 0.038, 12.841], [-9.392, -5.692, 14.292], [-9.307, -2.842, 14.23], [-3.042, -0.042, 14.293], [-3.125, -2.894, 14.23], [-12.923, -8.17, 16.264], [-15.32, -8.798, 16.173], [-10.02, -5.144, 16.171], [-12.444, -5.731, 16.195], [-14.863, -6.335, 16.172], [-11.068, -9.923, 16.258], [-7.164, -1.99, 16.245], [-9.561, -2.682, 16.171], [-11.957, -3.292, 16.264], [-8.091, -6.815, 16.27], [-10.567, -7.532, 16.269], [-5.288, -3.734, 16.245], [-7.603, -4.417, 16.261], [-11.556, -8.594, 18.29], [-13.972, -9.253, 18.252], [-8.689, -5.506, 18.274], [-11.084, -6.167, 18.254], [-13.494, -6.82, 18.235], [-15.85, -7.506, 18.238], [-5.807, -2.424, 18.284], [-8.213, -3.076, 18.26], [-10.568, -3.772, 18.221], [-12.973, -4.42, 18.274], [-9.153, -7.939, 18.268], [-10.101, -1.34, 18.224], [-6.28, -4.855, 18.289], [-10.185, -9.042, 20.314], [-12.577, -9.704, 20.314], [-7.315, -5.952, 20.314], [-9.707, -6.614, 20.314], [-12.099, -7.276, 20.314], [-14.491, -7.938, 20.314], [-4.444, -2.863, 20.314], [-6.836, -3.525, 20.314], [-9.228, -4.187, 20.314], [-11.62, -4.849, 20.314], [-14.012, -5.511, 20.314], [-8.75, -1.76, 20.314], [-11.142, -2.422, 20.314], [-13.056, -8.306, 22.37], [-15.448, -8.968, 22.37], [-10.185, -5.217, 22.37], [-12.577, -5.879, 22.37], [-14.969, -6.541, 22.37], [-11.142, -10.071, 22.37], [-7.315, -2.128, 22.37], [-9.707, -2.79, 22.37], [-12.099, -3.452, 22.37], [-8.272, -6.982, 22.37], [-10.664, -7.644, 22.37], [-5.401, -3.893, 22.37], [-7.793, -4.555, 22.37]]}, "structure_relaxed_by_DFT": {"cell_angstrom": [[-6.219, 2.869, 0.0], [-6.219, -8.606, 0.0], [0.0, 0.0, 27.87]], "elements": ["O", "O", "O", "O", "Ge", "Ge", "Ge", "Ge", "O", "O", "O", "O", "O", "O", "O", "O", "Ge", "Ge", "Ge", "Ge", "O", "O", "O", "O", "O", "O", "O", "O", "Ge", "Ge", "Ge", "Ge", "O", "O", "O", "O", "O", "O", "O", "O", "Ge", "Ge", "Ge", "Ge", "O", "O", "O", "O", "O", "O", "O", "O", "Ge", "Ge", "Ge", "Ge", "O", "O", "O", "O", "O", "O", "O", "O", "Ge", "Ge", "Ge", "Ge", "O", "O", "O", "O", "Cu", "Cu", "Cu", "Cu", "Cu", "Cu", "Cu", "Cu", "Cu", "Cu", "Cu", "Cu", "Cu", "Cu", "Cu", "Cu", "Cu", "Cu", "Cu", "Cu", "Cu", "Cu", "Cu", "Cu", "Cu", "Cu", "Cu", "Cu", "Cu", "Cu", "Cu", "Cu", "Cu", "Cu", "Cu", "Cu", "Cu", "Cu", "Cu", "Cu", "Cu", "Cu", "Cu", "Cu", "Cu", "Cu", "Cu", "Cu", "Cu", "Cu", "Cu", "Cu"], "positions_angstrom": [[-9.328, -5.738, 5.5], [-9.328, -2.87, 5.5], [-3.109, -0.001, 5.5], [-3.109, -2.87, 5.5], [-9.328, -4.304, 6.576], [-9.328, -1.435, 6.576], [-3.109, 1.434, 6.576], [-3.109, -1.435, 6.576], [-11.286, -4.303, 6.584], [-5.066, -4.303, 6.584], [-5.066, 1.434, 6.584], [-5.066, -1.435, 6.584], [-7.372, -4.303, 6.583], [-7.372, -1.435, 6.583], [-7.372, -7.172, 6.583], [-1.152, -1.435, 6.583], [-6.219, -5.738, 6.834], [-6.219, -2.869, 6.834], [-6.219, 2.868, 6.834], [-6.219, -0.0, 6.834], [-9.329, -5.738, 7.942], [-9.329, -2.869, 7.942], [-3.11, -0.0, 7.942], [-3.11, -2.869, 7.942], [-6.219, -5.737, 8.642], [-6.219, -2.869, 8.642], [-6.219, 2.868, 8.642], [-6.219, -0.0, 8.642], [-6.219, -4.303, 9.844], [-6.219, -1.434, 9.844], [-6.219, -7.172, 9.844], [-6.219, 1.434, 9.844], [-8.12, -4.303, 9.844], [-8.12, -1.434, 9.844], [-8.12, -7.172, 9.844], [-1.901, -1.434, 9.844], [-10.537, -4.303, 9.844], [-4.318, -4.303, 9.844], [-4.318, 1.434, 9.844], [-4.318, -1.434, 9.844], [-9.329, -5.737, 9.844], [-9.329, -2.869, 9.844], [-3.11, 0.0, 9.844], [-3.11, -2.869, 9.844], [-6.224, -5.718, 11.039], [-6.219, -2.87, 11.06], [-6.219, 2.868, 11.002], [-6.215, -0.021, 11.039], [-9.318, -5.733, 11.787], [-9.33, -2.864, 11.762], [-3.122, -0.009, 11.787], [-3.113, -2.878, 11.762], [-9.384, -4.301, 13.026], [-9.331, -1.438, 13.018], [-3.111, 1.431, 13.05], [-3.058, -1.444, 13.027], [-11.278, -4.255, 13.124], [-5.06, -4.316, 13.087], [-5.01, 1.378, 13.166], [-5.034, -1.441, 13.106], [-7.408, -4.303, 13.104], [-7.383, -1.429, 13.084], [-7.432, -7.123, 13.165], [-1.164, -1.49, 13.123], [-6.253, -5.772, 12.838], [-6.221, -2.872, 12.896], [-6.221, 2.864, 13.791], [-6.189, 0.027, 12.838], [-9.396, -5.703, 14.24], [-9.305, -2.85, 14.187], [-3.046, -0.043, 14.241], [-3.136, -2.896, 14.188], [-12.933, -8.184, 16.205], [-15.324, -8.813, 16.134], [-10.023, -5.168, 16.134], [-12.449, -5.747, 16.144], [-14.873, -6.349, 16.133], [-11.085, -9.945, 16.205], [-7.169, -2.01, 16.177], [-9.566, -2.702, 16.132], [-11.963, -3.313, 16.208], [-8.099, -6.83, 16.234], [-10.579, -7.559, 16.224], [-5.299, -3.756, 16.177], [-7.604, -4.436, 16.212], [-11.566, -8.605, 18.235], [-13.974, -9.265, 18.197], [-8.692, -5.509, 18.222], [-11.086, -6.177, 18.2], [-13.497, -6.828, 18.186], [-15.861, -7.507, 18.184], [-5.814, -2.436, 18.228], [-8.215, -3.083, 18.205], [-10.574, -3.778, 18.173], [-12.979, -4.427, 18.225], [-9.163, -7.942, 18.216], [-10.11, -1.342, 18.169], [-6.282, -4.866, 18.233], [-10.18, -9.027, 20.256], [-12.572, -9.689, 20.256], [-7.309, -5.938, 20.256], [-9.701, -6.6, 20.256], [-12.093, -7.262, 20.256], [-14.485, -7.924, 20.256], [-4.439, -2.848, 20.256], [-6.831, -3.51, 20.256], [-9.223, -4.172, 20.256], [-11.615, -4.834, 20.256], [-14.007, -5.496, 20.256], [-8.744, -1.745, 20.256], [-11.136, -2.407, 20.256], [-13.05, -8.291, 22.312], [-15.442, -8.953, 22.312], [-10.18, -5.202, 22.312], [-12.572, -5.864, 22.312], [-14.964, -6.526, 22.312], [-11.136, -10.057, 22.312], [-7.309, -2.113, 22.312], [-9.701, -2.775, 22.312], [-12.093, -3.437, 22.312], [-8.266, -6.968, 22.312], [-10.658, -7.629, 22.312], [-5.396, -3.878, 22.312], [-7.788, -4.54, 22.312]]}, "notes_on_the_results": {"warnings": ["The film lies on a thinner slab than the surface energy is for, and wasn't tried on a thicker one."]}, "run_times": ["search of a film's placings with PET-MAD (124 atoms): 132 s on 16 vCPUs (AMD EPYC).", "r²SCAN+rVV10 relaxation of a slab, 5 runs (52 to 124 atoms): 41 to 702 s each on 16 vCPUs (AMD EPYC, Intel Xeon).", "r²SCAN+rVV10 levels of a slab (124 atoms): 156 s on 16 vCPUs (AMD EPYC)."]}